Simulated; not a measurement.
{"title": "Co-reactant's ligand exchange, on hydroxylated hexagonal La₂O₃(0001), with 10.0 OH per nm²: first Zr(NMe₂)₄ binds at O–H and loses NMe₂ as HNMe₂; and in this step H₂O replaces the grafted group's NMe₂ with OH, releasing HNMe₂", "sort": "co-reactant's ligand exchange", "process": "Steps of this sort occur in a co-reactant's half-cycle of atomic layer deposition. These molecules and this surface are one of many combinations that were calculated for comparison, and need not be a working process.", "equation": "O–Zr(NMe₂)₃* + H₂O → O–Zr(NMe₂)₂(OH)* + HNMe₂", "notation": "A star marks what is bound to the surface. The atoms before a grafted atom count the surface's hydrogens that its ligands have taken, and it may be bonded to more. NMe₂ is dimethylamido.", "surface": "hydroxylated hexagonal La₂O₃(0001), with 10.0 OH per nm², carrying the product of O–H* + Zr(NMe₂)₄ → O–Zr(NMe₂)₃* + HNMe₂. Its Zr atom is bonded to one O and two OH of the face's own", "molecules": ["Zr(NMe₂)₄, tetrakis(dimethylamido)zirconium (TDMAZ)", "H₂O, water", "HNMe₂, dimethylamine"], "series": [{"series": "on several surfaces: first Zr(NMe₂)₄ binds at X–H and loses NMe₂ as HNMe₂; and in this step H₂O replaces the grafted group's NMe₂ with OH, releasing HNMe₂", "what_changes": "the surface", "here": "hydroxylated hexagonal La₂O₃(0001), with 10.0 OH per nm²"}, {"series": "on hydroxylated hexagonal La₂O₃(0001), with 10.0 OH per nm²: first M(NMe₂)₄ binds at O–H and loses NMe₂ as HNMe₂; and in this step H₂O replaces the grafted group's NMe₂ with OH, releasing HNMe₂", "what_changes": "the central atom M", "here": "Zr"}, {"series": "on hydroxylated hexagonal La₂O₃(0001), with 10.0 OH per nm²: first ZrL₄ binds at O–H and loses L as HL; and in this step H₂O replaces the grafted group's L with OH, releasing HL", "what_changes": "the ligand L", "here": "NMe₂"}, {"series": "on hydroxylated hexagonal La₂O₃(0001), with 10.0 OH per nm²: first a precursor of Zr binds at O–H and loses NMe₂ as HNMe₂; and in this step H₂O replaces the grafted group's NMe₂ with OH, releasing HNMe₂", "what_changes": "the rest of the precursor", "here": "Zr(NMe₂)₄"}], "method": {"slab": "The slab was cut from the bulk crystal, with 2 layers of five planes, of which the lowest is held. Water was split on it, at places that were sought with the learned potential PET-MAD and ranked in r²SCAN+rVV10. Its top layer is an oxyhydroxide, with one OH in twelve buried. Its back is bare and relaxed. The cell has r²SCAN+rVV10's own lattice constants. The ending has many forms. This is the lowest that a search found in this cell, and an adsorbate may bring about a lower one. For this record DFT relaxed all but the 45 held atoms of the slab's 135 (La₃₆ZrC₆H₂₉N₃O₆₀), in a periodic cell of 11.79 by 11.79 Å at 120° (1.20 nm²) that is 30 Å high.", "dft": "Plane-wave PAW DFT in our DFT code, with a cutoff of 540 eV (around which the plane waves fade out), the Γ point alone, Gaussian smearing of 0.01 eV and a dipole correction. Each gas is one molecule in a box, at the same cutoff. Structures were converged on r²SCAN+rVV10's own forces, to 0.03 eV/Å unless a doubt says otherwise, by our optimiser, in which a learned potential only chooses the next point. Each energy is then a single point with a search for lower electronic states, magnetic ones included. The values in HSE06-D3(BJ), rev-vdW-DF2, RPBE and ωB97M-V are such single points on r²SCAN+rVV10's structures, and not those methods' own minima or saddles. RPBE has no dispersion term, so can put a state that dispersion binds, as it does a large adsorbed molecule, far too high.", "search": "Paths were searched with the potential PET-MAD (PET-MAD-S 1.6, learned from r²SCAN without spin), with D3(BJ) added. From 10 choices of reacting atoms it relaxed 288 poses with the bonds half made, tried to climb from 35 of them to saddles, and drove the bonds from 20 other starts, and found 10 paths, repeats included. The choices were of these sorts: at the grafted Zr, with the molecule's hydrogen going straight to the NMe₂; at the grafted Zr, with the molecule's proton passed on by an OH bonded to three La; at the grafted Zr, with the molecule's proton passed on by an OH bonded to three La and one Zr; at the grafted Zr, with the molecule's proton passed on by an OH bonded to two La and one Zr. A second learned potential made 182 further searches for saddles and relaxed 200 poses of the adsorbed gas. The path that is given began as the second potential's proposal. 5 of the lowest paths were then tried in DFT. The record gives one that runs downhill from the gas if there is one, and otherwise the lowest, preferring those without side reactions. Each saddle has a negative curvature in DFT, and was followed down on both sides. A lower path, or another reaction altogether, may exist. Any barrier between the gas and the path's start wasn't searched for in DFT.", "zero_point_terms": "They are harmonic, from the vibrations of 20 atoms at and around the reacting bonds, with all the others held. Each is for r²SCAN+rVV10's own states, and needn't suit a method whose value is between others.", "warnings": "The optimiser's points go through the program's interface for dynamics, which can warn of a trajectory's energy whenever the search jumps to an unrelated structure. A real change of electronic state at a given structure shows against its single point, and is then listed as a doubt."}, "known_errors": ["This sort of step missed our check against measurements. Against 4 measured apparent activation energies, of silanes with silica's OH and of water with Al–CH₃, with zero-point terms added, r²SCAN+rVV10 was off by 0.27 eV on average (31% of their mean size), and too low in 2. On the same structures the error was 0.26 eV (30%) in HSE06-D3(BJ), 0.28 eV (33%) in rev-vdW-DF2, 0.48 eV (56%) in RPBE. Of 5 differences over 0.3 eV between those cases, r²SCAN+rVV10 had the right sign in 3, and was off by 0.45 eV (55%) on average. One reference was measured in supercritical CO₂, and one is our slope through two measured rates. No barrier of a metal precursor, or on a nitride, was checked. As a rough test of energies, one molecule's ligand exchanges in r²SCAN+rVV10 released this share of a whole cycle's measured heat, which includes the film's condensation: 72% for Al₂O₃.", "In 97 random steps of this kind, searched with one potential, a second search with twice the tries found a path more than 0.1 eV lower, or one with no barrier, in 16, where barriers averaged 0.9 eV. Three slower ones hadn't ended, and neither search can find a mechanism that wasn't among its routes.", "On our structures, mostly of non-metals, VASP's single points repeated 133 of r²SCAN+rVV10's barriers to 0.008 eV on average (1% of their mean size), and 159 reaction energies to 0.012 eV (1%). A finer k-mesh moved such values by under 0.01 eV on average (under 1%), and by 0.17 eV at most.", "Energies are electronic ones, extrapolated to no smearing, with no zero-point, thermal or entropy terms and no spin–orbit coupling. They hold for this slab and coverage, and the slab's size wasn't varied for this case."], "doubts": ["Some of these results are doubtful; see the notes after them."], "reacting_bonds": {"site_and_mechanism": "at the grafted Zr, with the molecule's hydrogen going straight to the NMe₂", "bonds_to_form": ["H137–N128", "Zr108–O136"], "bonds_to_break": ["O136–H137"], "bonds_free_to_break_or_stay": ["Zr108–N128"]}, "outcome": "One saddle was found on the path. The path's largest rise is from the path's start to the products apart.", "values": [{"quantity": "barrier, for a later part of the step", "definition": "The energy of the saddle less that of the path's start.", "eV": {"r²SCAN+rVV10": 0.46, "HSE06-D3(BJ)": 0.61, "rev-vdW-DF2": 0.58, "RPBE": 0.84, "ωB97M-V": 0.42}, "agreement": "The slab's 4 methods with dispersion span 0.19 eV, or 41% of r²SCAN+rVV10's value.", "zero_point_term_to_add_eV": {"r²SCAN+rVV10": -0.02}}, {"quantity": "saddle's energy from the gas, for a later part of the step", "definition": "The energy of the saddle less that of the reactants apart. It's negative where the saddle lies below the gas's level.", "eV": {"r²SCAN+rVV10": -0.87, "HSE06-D3(BJ)": -0.74, "rev-vdW-DF2": -0.73, "RPBE": -0.08, "ωB97M-V": -0.79}, "agreement": "The slab's 4 methods with dispersion agree on the sign, and span 0.14 eV, or 16% of r²SCAN+rVV10's value. RPBE, without dispersion, has the same sign as r²SCAN+rVV10.", "zero_point_term_to_add_eV": {"r²SCAN+rVV10": 0.16}}, {"quantity": "reverse barrier, for a part of the step", "definition": "The energy of the saddle less that of the path's end.", "eV": {"r²SCAN+rVV10": 0.01, "HSE06-D3(BJ)": -0.02, "rev-vdW-DF2": -0.02, "RPBE": -0.02, "ωB97M-V": 0.04}, "agreement": "The slab's 4 methods with dispersion lie on both sides of zero, and span 0.06 eV.", "zero_point_term_to_add_eV": {"r²SCAN+rVV10": -0.01}}, {"quantity": "largest rise", "definition": "Each method's own largest rise from one state to a later one, between the reactants and the products, among the states that it calculated. In r²SCAN+rVV10 it's from the path's start to the products apart.", "eV": {"r²SCAN+rVV10": 0.67, "HSE06-D3(BJ)": 0.73, "rev-vdW-DF2": 0.65, "RPBE": 0.86, "ωB97M-V": 0.54}, "agreement": "The slab's 4 methods with dispersion span 0.19 eV, or 28% of r²SCAN+rVV10's value.", "zero_point_term_to_add_eV": {"r²SCAN+rVV10": -0.1}}, {"quantity": "adsorption energy", "definition": "The energy of the adsorbed complex less that of the reactants apart. It's negative where the gas binds. The value includes a change of the surface's own, in which La75–O91 parted. Only places near the reacting sites were searched.", "eV": {"r²SCAN+rVV10": -0.93, "HSE06-D3(BJ)": -0.89, "rev-vdW-DF2": -0.81, "RPBE": -0.34, "ωB97M-V": -0.87}, "agreement": "The slab's 4 methods with dispersion agree on the sign, and span 0.12 eV, or 13% of r²SCAN+rVV10's value. RPBE, without dispersion, has the same sign as r²SCAN+rVV10.", "zero_point_term_to_add_eV": {"r²SCAN+rVV10": 0.08}}, {"quantity": "reaction energy", "definition": "The energy of the products apart less that of the reactants apart. It's negative where the step releases energy. The surface after was relaxed from this path's end, and may not be in its lowest form.", "eV": {"r²SCAN+rVV10": -0.66, "HSE06-D3(BJ)": -0.62, "rev-vdW-DF2": -0.66, "RPBE": -1.1, "ωB97M-V": -0.67}, "agreement": "The slab's 4 methods with dispersion agree on the sign, and span 0.05 eV, or 8% of r²SCAN+rVV10's value. RPBE, without dispersion, has the same sign as r²SCAN+rVV10.", "zero_point_term_to_add_eV": {"r²SCAN+rVV10": 0.08}}, {"quantity": "reaction energy before anything leaves", "definition": "The energy of the path's end less that of the reactants apart.", "eV": {"r²SCAN+rVV10": -0.88, "HSE06-D3(BJ)": -0.72, "rev-vdW-DF2": -0.72, "RPBE": -0.06, "ωB97M-V": -0.83}, "agreement": "The slab's 4 methods with dispersion agree on the sign, and span 0.16 eV, or 18% of r²SCAN+rVV10's value. RPBE, without dispersion, has the same sign as r²SCAN+rVV10.", "zero_point_term_to_add_eV": {"r²SCAN+rVV10": 0.17}}, {"quantity": "desorption energy of what leaves", "definition": "The energy of the products apart less that of the path's end. It includes the surface's relaxation afterwards, and no barrier to it was searched for.", "eV": {"r²SCAN+rVV10": 0.22, "HSE06-D3(BJ)": 0.1, "rev-vdW-DF2": 0.05, "RPBE": -1.04, "ωB97M-V": 0.16}, "agreement": "The slab's 4 methods with dispersion agree on the sign, and span 0.17 eV, or 77% of r²SCAN+rVV10's value. RPBE, without dispersion, has the opposite sign to r²SCAN+rVV10.", "zero_point_term_to_add_eV": {"r²SCAN+rVV10": -0.09}}], "notes": ["A separate search over sites and conformers found no product of this equation alone that lies more than 0.05 eV below this path's.", "No rate is given, since the barrier or the vibrations that were calculated don't support one."], "states": {"about": "All of these are r²SCAN+rVV10's, unless a key names another method. An atom's number is its place in the cell, and a bonded neighbour is any atom within about 1.3 times the sum of the covalent radii, which at a saddle can be a mere contact. Energies count from the surface before the step, with any arriving gas far away. An imaginary wavenumber is from DFT's curvature along a direction that the optimiser's model gave, so its size is a lower limit. Stiff vibrations are the harmonic ones above 1300 cm⁻¹, of the atoms around the reacting bonds alone. A slab's gap and edges are those of the whole thin slab at its k-points, surface states and underside included, so they aren't the material's own. Where a molecule has no bound empty level, its LUMO is a state of its box. The dipole is the whole cell's, and is positive where its positive end is on top.", "in_order": [{"state": "the surface before the step", "is": "a minimum", "lengths_Å": {"Zr108–N128": 2.16}, "bonded_neighbours_Å": {"Zr108": "O93 2.00, O100 2.25, O88 2.46, N119 2.11, N128 2.16, N110 2.20", "N128": "C127 1.43, C129 1.45, Zr108 2.16"}, "bader_charges_e": {"Zr108": 2.54, "N128": -1.24}, "gap_eV": {"r²SCAN+rVV10": 2.98, "HSE06-D3(BJ)": 3.69}, "band_edges_from_the_vacuum_eV": {"r²SCAN+rVV10": {"highest_filled": -4.43, "lowest_empty": -1.45}, "HSE06-D3(BJ)": {"highest_filled": -5.02, "lowest_empty": -1.33}}, "dipole_e_Å": 0.17}, {"state": "the arriving gas", "is": "a molecule of H₂O", "lengths_Å": {"O136–H137": 0.96}, "stiff_vibrations_per_cm": [1642, 3811, 3913], "bonded_neighbours_Å": {"O136": "H137 0.96, H138 0.96", "H137": "O136 0.96"}, "bader_charges_e": {"O136": -1.13, "H137": 0.57}, "homo_lumo_gap_eV": {"r²SCAN+rVV10": 7.22, "HSE06-D3(BJ)": 7.97}}, {"state": "the adsorbed complex", "is": "a minimum off the path, the lowest that was found with the gas whole, which may lie at another site", "energy_eV": -0.93, "lengths_Å": {"O136–H137": 0.96, "O136–La75": 2.68, "H138–O91": 1.53}, "bonded_neighbours_Å": {"La75": "O82 2.32, O69 2.41, O89 2.42, O70 2.48, O87 2.62, O65 2.67, O136 2.68", "O91": "H94 0.96, La76 2.52, La79 2.57", "O136": "H137 0.96, H138 1.03, La75 2.68", "H137": "O136 0.96", "H138": "O136 1.03"}, "bader_charges_e": {"La75": 2.13, "O91": -1.31, "O136": -1.25, "H137": 0.57, "H138": 0.64, "sum over the atoms from the gas": -0.04}, "gap_eV": {"r²SCAN+rVV10": 2.97, "HSE06-D3(BJ)": 3.67}, "dipole_e_Å": 0.15, "other_bonds_since_the_reactants": "La75–O136 formed, and La75–O91 parted"}, {"state": "the path's start", "is": "a minimum", "energy_eV": -1.33, "lengths_Å": {"H137–N128": 1.04, "Zr108–O136": 4.02, "O136–H137": 1.77, "Zr108–N128": 2.49}, "bonded_neighbours_Å": {"Zr108": "O93 1.95, O100 2.19, O88 2.25, N119 2.14, N110 2.15, N128 2.49", "N128": "H137 1.04, C127 1.47, C129 1.47, Zr108 2.49", "O136": "H138 0.96", "H137": "N128 1.04"}, "bader_charges_e": {"Zr108": 2.56, "N128": -1.15, "O136": -1.27, "H137": 0.46, "sum over the atoms from the gas": -0.29}, "gap_eV": {"r²SCAN+rVV10": 3.1, "HSE06-D3(BJ)": 3.79}, "dipole_e_Å": 0.34, "other_bonds_since_the_reactants": "La80–O88 parted"}, {"state": "the saddle", "is": "a saddle", "energy_eV": -0.87, "lengths_Å": {"H137–N128": 1.02, "Zr108–O136": 2.71, "O136–H137": 2.02, "Zr108–N128": 2.65}, "angles_deg": {"O136–H137–N128": 132, "Zr108–N128–H137": 81, "H137–O136–Zr108": 67, "N128–Zr108–O136": 63}, "imaginary_wavenumber_per_cm": 31, "bonded_neighbours_Å": {"Zr108": "O93 1.95, O88 2.18, O100 2.22, O136 2.71, N119 2.13, N110 2.27, N128 2.65", "N128": "H137 1.02, C129 1.46, C127 1.46, Zr108 2.65", "O136": "H138 0.96, Zr108 2.71", "H137": "N128 1.02"}, "bader_charges_e": {"Zr108": 2.55, "N128": -1.09, "O136": -1.27, "H137": 0.39}, "gap_eV": {"r²SCAN+rVV10": 3.29, "HSE06-D3(BJ)": 3.97}, "dipole_e_Å": 0.46}, {"state": "the path's end", "is": "a minimum", "energy_eV": -0.88, "lengths_Å": {"H137–N128": 1.02, "Zr108–O136": 2.45, "O136–H137": 2.05, "Zr108–N128": 2.68}, "bonded_neighbours_Å": {"Zr108": "O93 1.96, O88 2.19, O100 2.25, O136 2.45, N119 2.13, N110 2.29, N128 2.68", "N128": "H137 1.02, C129 1.46, C127 1.46, Zr108 2.68", "O136": "H138 0.96, Zr108 2.45", "H137": "N128 1.02"}, "bader_charges_e": {"Zr108": 2.56, "N128": -1.08, "O136": -1.28, "H137": 0.38}, "gap_eV": {"r²SCAN+rVV10": 3.29, "HSE06-D3(BJ)": 3.96}, "dipole_e_Å": 0.5}, {"state": "the surface after the step", "is": "a minimum", "lengths_Å": {"Zr108–O136": 2.11}, "stiff_vibrations_per_cm": [3582, 3828, 3868], "bonded_neighbours_Å": {"Zr108": "O93 1.99, O136 2.11, O100 2.25, O88 2.39, N119 2.10, N110 2.19", "O136": "H138 0.96, Zr108 2.11"}, "bader_charges_e": {"Zr108": 2.59, "O136": -1.29}, "gap_eV": {"r²SCAN+rVV10": 3.11, "HSE06-D3(BJ)": 3.8}, "band_edges_from_the_vacuum_eV": {"r²SCAN+rVV10": {"highest_filled": -4.44, "lowest_empty": -1.33}, "HSE06-D3(BJ)": {"highest_filled": -5.03, "lowest_empty": -1.23}}, "dipole_e_Å": 0.2}, {"state": "the leaving gas", "is": "a molecule of C₂H₇N", "lengths_Å": {"H137–N128": 1.01}, "bonded_neighbours_Å": {"N128": "H137 1.01, C129 1.45, C127 1.45", "H137": "N128 1.01"}, "bader_charges_e": {"N128": -1.03, "H137": 0.34}, "homo_lumo_gap_eV": {"r²SCAN+rVV10": 5.15, "HSE06-D3(BJ)": 5.6}}]}, "structures": {"about": "Positions in Å of the reacting groups and the atoms that hold them, with the vacuum along +z. The slab is periodic in its plane, so two bonded atoms may be printed a cell apart. The minima and saddles are r²SCAN+rVV10's.", "the path's start": "O88 0.61 7.03 17.63; O93 1.58 9.82 17.34; O100 -1.21 9.33 17.63; Zr108 0.61 8.95 18.80; N110 2.30 8.12 19.83; N119 0.14 10.74 19.88; C127 -1.38 6.33 19.88; N128 -1.06 7.73 20.18; C129 -0.85 7.92 21.63; H130 -1.66 6.24 18.83; H131 -0.51 5.69 20.07; H132 -2.21 5.97 20.50; H133 -0.64 8.97 21.83; H134 -1.73 7.61 22.20; H135 0.00 7.33 21.96; O136 -3.40 8.74 19.05; H137 -1.93 8.23 19.90; H138 -4.00 9.09 19.71", "the saddle": "O88 -0.68 6.95 17.64; O93 1.18 9.66 17.47; O100 -1.45 9.78 17.37; Zr108 -0.01 8.73 18.70; N110 1.89 7.52 18.97; N119 -0.05 10.25 20.20; C127 -1.32 5.94 20.70; N128 -0.78 7.30 20.79; C129 -0.12 7.53 22.07; H130 -2.00 5.87 19.86; H131 -0.51 5.22 20.57; H132 -1.88 5.66 21.61; H133 0.29 8.54 22.09; H134 -0.80 7.39 22.92; H135 0.71 6.82 22.18; O136 -2.68 8.52 19.11; H137 -1.60 7.91 20.70; H138 -3.19 8.96 19.80", "the path's end": "O88 -0.66 6.93 17.63; O93 1.13 9.67 17.48; O100 -1.46 9.81 17.35; Zr108 -0.06 8.73 18.73; N110 1.89 7.54 18.92; N119 -0.06 10.23 20.24; C127 -1.14 5.87 20.82; N128 -0.62 7.24 20.89; C129 0.09 7.48 22.15; H130 -1.81 5.78 19.97; H131 -0.31 5.16 20.70; H132 -1.70 5.60 21.73; H133 0.48 8.50 22.15; H134 -0.55 7.32 23.02; H135 0.94 6.79 22.23; O136 -2.45 8.45 19.18; H137 -1.44 7.84 20.85; H138 -2.90 8.91 19.89"}, "notes_on_the_results": {"doubts": ["At the path's start O136–H137 parted already. No saddle was located for that, and one may lie higher.", "The barrier counts from the path's start, in which a bond has already changed, and which lies 0.40 eV below the whole adsorbed gas."]}, "run_times": ["search for the lowest product with the learned potential PET-MAD and D3(BJ), 2 runs (138 to 145 atoms): 544 to 726 s each on 16 vCPUs (AMD EPYC, Intel Xeon).", "first guesses at the step's saddles with the learned potential PET-MAD and D3(BJ), 2 runs (138 to 145 atoms): 667 to 703 s each on 16 vCPUs (AMD EPYC).", "relaxations with a learned potential, and not DFT, 3 runs (128 to 138 atoms): 41 to 80 s each on one shared H100.", "checks of the proposed structures with the learned potential PET-MAD and D3(BJ), 3 runs (138 to 145 atoms): 89 to 450 s each on 8 vCPUs (AMD EPYC, Intel Xeon).", "r²SCAN+rVV10 relaxation in our DFT code, with the learned potential PET-MAD choosing the steps, 17 runs (108 to 138 atoms): 58 to 328 s each on 16 vCPUs (AMD EPYC, Intel Xeon).", "r²SCAN+rVV10 single point in our DFT code, with a search for lower electronic states, 20 runs (108 to 138 atoms): 65 to 415 s each on 16 vCPUs (AMD EPYC, AMD EPYC 9755, Intel Xeon, Intel Xeon 6975P-C).", "r²SCAN+rVV10 relaxation of a molecule in our DFT code, with the learned potential PET-MAD choosing the steps (37 atoms): 56 s on 16 vCPUs (AMD EPYC).", "r²SCAN+rVV10 single point of a molecule in our DFT code, with a search for lower electronic states (37 atoms): 48 s on 16 vCPUs (AMD EPYC).", "search for the step's paths with the learned potential PET-MAD and D3(BJ) (138 atoms): 13,089 s on 16 vCPUs (AMD EPYC).", "searches for saddles and their ends with a learned potential, and not DFT, 3 runs (138 atoms): 41 to 667 s each on one shared H100.", "turning groups about their bonds, with no energies: 3 s on 4 vCPUs (AMD EPYC).", "r²SCAN+rVV10 relaxation of a molecule in our DFT code, with the learned potential PET-MAD choosing the steps, 3 runs (3 to 10 atoms): 12 to 34 s each on 8 vCPUs (AMD EPYC).", "r²SCAN+rVV10 single point of a molecule in our DFT code, with a search for lower electronic states, 3 runs (3 to 10 atoms): 15 to 52 s each on 8 vCPUs (AMD EPYC, AMD EPYC 9755).", "r²SCAN+rVV10 search for saddles and their ends in our DFT code, with the learned potential PET-MAD choosing the steps (138 atoms): 1,923 s on 16 vCPUs (AMD EPYC).", "rev-vdW-DF2 single point of a molecule in our DFT code, with a search for lower electronic states, 2 runs (3 to 10 atoms): 11 to 26 s each on 8 vCPUs (AMD EPYC).", "RPBE single point of a molecule in our DFT code, with a search for lower electronic states, 2 runs (3 to 10 atoms): 6 to 16 s each on 8 vCPUs (AMD EPYC).", "HSE06-D3(BJ) single point of a molecule in our DFT code, with a search for lower electronic states, 2 runs (3 to 10 atoms): 12 to 31 s each on 8 vCPUs (AMD EPYC).", "ωB97M-V single point of a molecule in our DFT code, with a search for lower electronic states, 2 runs (3 to 10 atoms): 34 to 71 s each on 8 vCPUs (AMD EPYC).", "rev-vdW-DF2 single point in our DFT code, with a search for lower electronic states, 2 runs (135 to 138 atoms): 58 to 254 s each on 16 vCPUs (AMD EPYC, Intel Xeon).", "RPBE single point in our DFT code, with a search for lower electronic states, 2 runs (135 to 138 atoms): 61 to 99 s each on 16 vCPUs (AMD EPYC, Intel Xeon).", "HSE06-D3(BJ) single point in our DFT code, with a search for lower electronic states, 2 runs (135 to 138 atoms): 16 to 30 s each on one H100.", "ωB97M-V single point in our DFT code, with a search for lower electronic states, 2 runs (135 to 138 atoms): 34 to 35 s each on one H100.", "rev-vdW-DF2 single points on 4 structures in our DFT code, with a search for lower electronic states (138 atoms): 421 s on 16 vCPUs (Intel Xeon 6975P-C).", "RPBE single points on 4 structures in our DFT code, with a search for lower electronic states (138 atoms): 402 s on 16 vCPUs (Intel Xeon).", "HSE06-D3(BJ) single points on 4 structures in our DFT code, with a search for lower electronic states (138 atoms): 106 s on one H100.", "ωB97M-V single points on 4 structures in our DFT code, with a search for lower electronic states (138 atoms): 127 s on one H100.", "r²SCAN+rVV10 force constants by finite differences in our DFT code, 6 runs (128 to 138 atoms): 841 to 1,853 s each on 16 vCPUs (AMD EPYC, Intel Xeon 6975P-C).", "r²SCAN+rVV10 force constants by finite differences in our DFT code, 2 runs (3 to 10 atoms): 35 to 254 s each on 8 vCPUs (AMD EPYC, Intel Xeon)."]}